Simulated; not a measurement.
{"material": "amorphous SiO₂/largely crystalline HfO₂ with an oxide layer of 75% Ac and 25% Eu", "family": "dipole layers between amorphous silica and largely crystalline hafnia", "design": {"dopant": "Eu", "codopant": "Ac", "share": 75}, "added_cations_1e14_per_cm2": {"Ac": 5.44, "Eu": 1.81}, "method": "Learned potentials made this structure. NEP89 quenched the two films, and PET-MAD relaxed them, and then, with every mass set to 25 u, melted the middle of the stack at 5000 K, held it at 3200 K for 4.5 ps, cooled it to 1400 K in 9 ps and then to 100 K, and relaxed it. r²SCAN in VASP at 420 eV (PAW, Γ point, dipole correction) then relaxed it for up to 12 steps, towards 0.12 eV/Å. Atoms tagged 0 stayed where the potentials put them, and those tagged 2 moved as one body. A threshold shift is the vacuum step of a blank, which is the same stack with a layer of HfO₂, less this stack's. The learned potential is poor for open 4f shells, so it melted Y in place of Eu, and only the DFT relaxation tells the two apart. There Eu is trivalent, with its 4f electrons held in the core, so their levels are left out of the gap. Our DFT code has no PAW file of Eu, Gd or Yb with 4f in the core, so VASP calculated these cells. The undoped ones are our DFT code's.", "check_against_measurements": "This method missed its check: for six elements, differences between mean shifts were 0.32 V off, where 0.25 was allowed and predicting no change gives 0.44. That supports a large change's direction, and not its size. The other quantities are unchecked. No measured shift was compared for Ac. No measured shift was compared for Eu.", "limits": "There is no silicon channel, gate metal or fixed charge, and the layer was put at the interface by hand. The potentials have no explicit long-range electrostatics. PET-MAD's energies favour large dipoles more than r²SCAN's do, so it probably exaggerates differences between layers. The slab's free faces can set its gap. The melt's height is fixed by an assumed volume for each oxide, which the added thickness mostly repeats.", "note": "This is one small glass. Its step scatters from glass to glass by 0.6 to 1.2 V, depending on the layer, so only the mean of many is a prediction. A state's shares are of its weight inside VASP's PAW spheres, and another division would give other shares.", "zero_of_the_shifts": "The blank only adds HfO₂ to HfO₂, which should shift nothing, yet its vacuum step lies 0.26 ± 0.05 V from that of the stack with no layer, for an unknown cause. So the zero of these shifts is unsure by about that much, and those from the blank were mostly more negative than the measured ones.", "threshold_shift_of_all_cells_V": {"mean": -0.591, "standard_error": 0.068, "cells": 127, "mean_from_the_stack_with_no_layer": -0.326}, "r2SCAN": {"vacuum_step_hafnia_less_silica_eV": -0.875, "slab_gap_eV": 3.798, "highest_filled_state_shares": {"O": 0.8, "Si": 0.0, "Hf": 0.02, "Ac": 0.17, "Eu": 0.01}, "lowest_empty_state_shares": {"O": 0.16, "Si": 0.0, "Hf": 0.8, "Ac": 0.01, "Eu": 0.03}, "threshold_shift_V": -0.769, "largest_force_left_eV_per_angstrom": 0.527, "dopants": {"Ac": {"effective_coordination_number": 6.14, "oxygen_bond_angstrom": 2.573, "share_of_its_oxygens_on_Si": 0.28, "share_of_its_oxygens_on_Hf": 0.76}, "Eu": {"effective_coordination_number": 4.94, "oxygen_bond_angstrom": 2.279, "share_of_its_oxygens_on_Si": 0.3, "share_of_its_oxygens_on_Hf": 0.7}}, "Si_O_Si_bridges": 44, "oxygens_on_one_Si": 8, "O_O_bonds": 0}, "structure_from_the_learned_potentials": {"cell_angstrom": [10.5, 10.5, 29.0], "elements": "O Si Si O O Si Si O O Si O O Si O O O O O Si O O O O O O O O O Si O O Si O O O Si Si O O O Si O O O Si O O Si O O Si Si Si O Si O O O O Si O O Si Si Si O Si Si O O O O O O Hf O Hf Hf O O O O Hf Hf O Hf O O O O O O Hf Hf O O Hf Hf O O Hf O O Hf Hf O O O O Hf Hf O O Hf O O Hf O O O O O Hf O O Hf O Hf O Hf O O O O Hf O O O Hf O O O O Hf O Ac O O O O Ac Ac O O O Ac Ac O Ac Eu O Eu O O", "tags": "01110100000101101000111101010101000000001111011110100011100101011101100111221122212122111222121122112212222111121121112212121211122222121122112111111111111111111111", "positions_angstrom": [[0.079, 10.281, 7.375], [8.918, 4.913, 11.847], [6.628, 6.277, 10.113], [1.281, 3.787, 9.57], [1.404, 2.57, 7.172], [6.649, 3.54, 8.759], [5.028, 10.358, 6.74], [2.867, 2.865, 5.061], [10.083, 4.404, 7.395], [9.795, 4.608, 5.784], [2.537, 8.238, 8.144], [6.468, 7.636, 9.179], [1.362, 2.436, 5.55], [6.262, 10.127, 13.141], [6.271, 9.756, 10.642], [9.0, 10.304, 5.216], [8.107, 5.754, 10.691], [5.268, 10.115, 8.319], [1.043, 3.939, 7.971], [8.203, 4.44, 5.432], [7.697, 1.34, 11.474], [5.72, 6.471, 11.428], [5.503, 2.787, 9.655], [10.162, 9.704, 12.34], [4.459, 1.349, 6.436], [0.601, 9.301, 14.81], [0.972, 0.906, 5.16], [8.234, 9.417, 8.912], [0.024, 10.211, 5.738], [1.549, 7.823, 12.032], [4.045, 9.175, 6.207], [4.882, 2.784, 11.154], [6.815, 3.069, 7.216], [0.403, 8.743, 5.217], [2.076, 5.134, 7.577], [9.358, 0.05, 8.428], [3.682, 5.298, 7.798], [0.218, 3.483, 5.023], [10.279, 6.094, 5.334], [7.656, 1.917, 5.097], [1.092, 6.376, 11.417], [0.332, 5.795, 17.673], [8.117, 4.867, 13.24], [2.246, 5.248, 11.659], [0.621, 7.326, 5.957], [1.046, 6.592, 9.813], [5.334, 3.781, 12.299], [6.579, 9.257, 9.142], [6.356, 5.124, 8.954], [2.228, 7.192, 5.746], [10.204, 10.283, 13.891], [4.264, 2.882, 5.908], [7.805, 0.562, 5.962], [8.265, 0.832, 7.507], [8.751, 2.175, 10.527], [3.24, 2.968, 11.023], [3.682, 5.138, 9.443], [6.435, 10.212, 5.957], [4.238, 3.925, 7.165], [1.011, 9.351, 11.488], [4.31, 6.599, 7.045], [0.678, 9.098, 9.872], [3.308, 7.849, 6.755], [2.616, 4.315, 10.361], [1.1, 7.878, 8.815], [9.684, 1.072, 9.708], [7.058, 3.302, 5.645], [6.398, 0.406, 11.75], [2.215, 10.292, 11.948], [5.545, 3.432, 5.028], [0.199, 7.421, 7.541], [8.034, 3.073, 9.419], [1.464, 7.37, 19.884], [6.693, 7.538, 19.423], [4.348, 3.772, 22.451], [0.466, 3.775, 23.926], [6.934, 5.459, 19.779], [3.12, 8.441, 19.396], [5.764, 5.527, 21.968], [3.234, 5.522, 22.163], [2.908, 0.271, 23.974], [7.778, 7.728, 15.951], [7.012, 2.021, 23.552], [8.816, 2.084, 19.64], [8.485, 5.522, 22.163], [7.013, 9.021, 23.552], [4.299, 0.457, 20.314], [1.872, 10.07, 19.712], [7.152, 0.581, 19.748], [8.157, 7.27, 23.975], [5.717, 3.775, 23.923], [5.761, 2.025, 21.966], [5.326, 3.749, 16.634], [1.763, 9.02, 23.553], [5.918, 9.972, 16.081], [7.157, 3.33, 19.767], [1.762, 5.521, 23.554], [4.349, 7.272, 22.452], [5.621, 5.228, 18.329], [0.271, 1.293, 13.986], [1.762, 2.021, 23.551], [0.467, 0.275, 23.925], [0.685, 8.655, 17.646], [9.6, 3.772, 22.451], [9.599, 7.274, 22.452], [0.466, 7.276, 23.928], [0.512, 2.026, 21.968], [5.037, 1.96, 17.925], [2.976, 7.824, 15.38], [1.947, 9.368, 16.276], [3.551, 5.254, 19.333], [3.235, 9.021, 22.163], [4.339, 2.413, 15.41], [7.11, 9.213, 14.76], [8.158, 0.271, 23.974], [3.364, 4.132, 17.622], [4.312, 0.689, 16.487], [3.302, 10.464, 14.786], [2.907, 7.269, 23.976], [3.234, 2.024, 22.162], [9.473, 7.428, 20.391], [8.484, 9.023, 22.163], [7.593, 9.11, 20.116], [2.908, 3.771, 23.977], [1.783, 4.442, 19.722], [9.598, 0.273, 22.45], [9.744, 2.132, 17.95], [5.601, 1.9, 19.862], [3.792, 9.336, 17.644], [4.348, 0.273, 22.45], [5.716, 0.276, 23.924], [0.514, 5.526, 21.969], [8.485, 2.023, 22.162], [5.716, 7.275, 23.927], [0.119, 5.568, 19.706], [0.513, 9.025, 21.967], [4.241, 7.088, 20.357], [8.578, 5.623, 18.8], [7.013, 5.521, 23.553], [5.763, 9.025, 21.968], [4.369, 3.582, 20.294], [2.295, 0.834, 17.026], [8.158, 3.771, 23.976], [0.185, 9.04, 19.689], [9.662, 0.281, 20.373], [2.114, 5.497, 16.092], [4.847, 5.29, 15.417], [8.724, 10.386, 14.542], [9.754, 3.741, 20.35], [5.009, 1.265, 11.733], [9.431, 2.771, 15.633], [2.494, 2.109, 13.707], [9.418, 3.35, 11.475], [5.788, 7.7, 14.193], [10.266, 5.815, 12.085], [2.142, 1.912, 19.35], [5.277, 7.412, 16.768], [1.104, 3.662, 14.997], [3.853, 8.762, 13.198], [9.216, 7.338, 17.423], [8.824, 9.12, 18.605], [6.057, 5.496, 13.384], [7.206, 3.506, 16.149], [3.245, 6.82, 18.032]]}, "structure_after_r2SCAN": {"cell_angstrom": [10.5, 10.5, 29.0], "elements": "O Si Si O O Si Si O O Si O O Si O O O O O Si O O O O O O O O O Si O O Si O O O Si Si O O O Si O O O Si O O Si O O Si Si Si O Si O O O O Si O O Si Si Si O Si Si O O O O O O Hf O Hf Hf O O O O Hf Hf O Hf O O O O O O Hf Hf O O Hf Hf O O Hf O O Hf Hf O O O O Hf Hf O O Hf O O Hf O O O O O Hf O O Hf O Hf O Hf O O O O Hf O O O Hf O O O O Hf O Ac O O O O Ac Ac O O O Ac Ac O Ac Eu O Eu O O", "tags": "01110100000101101000111101010101000000001111011110100011100101011101100111221122212122111222121122112212222111121121112212121211122222121122112111111111111111111111", "positions_angstrom": [[0.079, 10.281, 7.375], [9.009, 4.865, 11.833], [6.523, 6.266, 10.182], [1.363, 3.739, 9.557], [1.404, 2.57, 7.172], [6.627, 3.517, 8.756], [5.028, 10.358, 6.74], [2.867, 2.865, 5.061], [10.083, 4.404, 7.395], [9.795, 4.608, 5.784], [2.537, 8.238, 8.144], [6.468, 7.627, 9.215], [1.362, 2.436, 5.55], [6.446, 10.09, 13.081], [6.293, 9.8, 10.615], [9.0, 10.304, 5.216], [7.919, 5.737, 10.955], [5.268, 10.115, 8.319], [1.043, 3.939, 7.971], [8.203, 4.44, 5.432], [7.795, 1.359, 11.465], [5.517, 6.583, 11.404], [5.442, 2.674, 9.493], [10.12, 9.606, 12.149], [4.459, 1.349, 6.436], [0.972, 9.781, 14.419], [0.972, 0.906, 5.16], [8.232, 9.409, 8.887], [0.024, 10.211, 5.738], [1.581, 7.828, 11.909], [4.045, 9.175, 6.207], [5.002, 2.767, 11.058], [6.815, 3.069, 7.216], [0.403, 8.743, 5.217], [2.076, 5.134, 7.577], [9.358, 0.05, 8.428], [3.682, 5.298, 7.798], [0.218, 3.483, 5.023], [10.279, 6.094, 5.334], [7.656, 1.917, 5.097], [1.118, 6.385, 11.339], [0.507, 5.533, 17.292], [8.481, 4.616, 13.324], [2.27, 5.281, 11.624], [0.621, 7.326, 5.957], [1.068, 6.551, 9.735], [5.803, 3.824, 11.911], [6.582, 9.249, 9.136], [6.362, 5.102, 9.01], [2.228, 7.192, 5.746], [10.223, 10.424, 13.582], [4.264, 2.882, 5.908], [7.805, 0.562, 5.962], [8.265, 0.832, 7.507], [8.814, 2.184, 10.483], [3.364, 3.033, 11.116], [3.708, 5.138, 9.431], [6.435, 10.212, 5.957], [4.238, 3.925, 7.165], [1.027, 9.335, 11.376], [4.31, 6.599, 7.045], [0.634, 9.083, 9.777], [3.308, 7.849, 6.755], [2.67, 4.302, 10.377], [1.101, 7.864, 8.791], [9.724, 1.078, 9.663], [7.058, 3.302, 5.645], [6.494, 0.432, 11.744], [2.247, 10.279, 11.733], [5.545, 3.432, 5.028], [0.199, 7.421, 7.541], [8.002, 3.026, 9.398], [1.722, 7.199, 19.446], [7.064, 7.324, 18.801], [4.65, 3.545, 21.961], [0.768, 3.548, 23.436], [7.109, 5.142, 19.372], [3.374, 8.249, 18.972], [6.066, 5.3, 21.479], [3.536, 5.295, 21.673], [3.21, 0.044, 23.484], [8.103, 7.374, 15.414], [7.314, 1.794, 23.062], [9.072, 1.843, 19.204], [8.787, 5.296, 21.674], [7.315, 8.794, 23.062], [4.628, 0.157, 19.85], [2.141, 9.88, 19.162], [7.43, 0.368, 19.298], [8.459, 7.044, 23.486], [6.019, 3.548, 23.434], [6.063, 1.798, 21.476], [5.4, 3.526, 16.229], [2.065, 8.793, 23.063], [6.342, 9.71, 16.02], [7.409, 3.087, 19.321], [2.065, 5.294, 23.064], [4.652, 7.045, 21.963], [5.802, 5.006, 17.918], [0.032, 1.478, 13.322], [2.065, 1.794, 23.062], [0.769, 0.048, 23.435], [0.914, 8.403, 17.136], [9.902, 3.545, 21.962], [9.901, 7.047, 21.962], [0.768, 7.05, 23.438], [0.814, 1.799, 21.478], [5.319, 1.762, 17.485], [2.972, 7.597, 14.817], [2.229, 9.162, 15.829], [3.79, 5.045, 18.917], [3.537, 8.794, 21.674], [4.663, 2.121, 14.981], [7.37, 9.026, 14.552], [8.46, 0.044, 23.484], [3.526, 3.844, 17.272], [4.668, 0.406, 16.071], [3.794, 10.094, 14.443], [3.21, 7.042, 23.486], [3.536, 1.797, 21.673], [9.728, 7.252, 19.883], [8.786, 8.796, 21.674], [7.887, 8.898, 19.619], [3.211, 3.544, 23.487], [2.03, 4.26, 19.318], [9.9, 0.046, 21.961], [10.038, 1.944, 17.562], [5.842, 1.647, 19.399], [4.001, 9.086, 17.187], [4.65, 0.046, 21.961], [6.018, 0.049, 23.434], [0.816, 5.3, 21.479], [8.787, 1.796, 21.672], [6.018, 7.048, 23.437], [0.355, 5.32, 19.268], [0.815, 8.798, 21.478], [4.556, 6.886, 19.886], [8.796, 5.288, 18.509], [7.315, 5.294, 23.063], [6.065, 8.798, 21.479], [4.686, 3.396, 19.85], [2.636, 0.669, 16.482], [8.461, 3.544, 23.486], [0.47, 8.856, 19.161], [9.95, 0.061, 19.915], [2.301, 5.338, 15.662], [4.853, 5.11, 15.083], [8.871, 10.327, 14.454], [10.049, 3.479, 19.902], [5.103, 1.287, 11.726], [9.481, 2.852, 15.183], [2.524, 1.674, 13.563], [9.546, 3.413, 11.262], [5.961, 7.587, 14.003], [10.261, 5.893, 11.97], [2.241, 1.822, 18.632], [5.527, 7.181, 16.482], [1.29, 3.432, 14.713], [4.151, 8.471, 12.694], [9.319, 7.056, 17.13], [9.103, 9.022, 18.126], [6.353, 5.368, 13.362], [7.246, 3.669, 15.655], [3.451, 6.586, 17.624]]}, "run_times": ["melt and quench of 2 cells with the learned potential PET-MAD, 64 runs (164 atoms): 3,180 to 7,196 s each on 4 vCPUs (AMD EPYC).", "r²SCAN relaxation in VASP, 128 runs (164 atoms): 1,221 to 12,076 s each on 16 vCPUs (AMD EPYC, Intel Xeon).", "HSE06 single point in VASP, 4 runs (164 atoms): 1,514 to 2,201 s each on 16 vCPUs (AMD EPYC)."]}